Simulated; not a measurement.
{"kind": "the pinning of a ferroelectric domain wall by a point defect", "material": "AlN", "phase": "wurtzite (P6₃mc), whose non-polar parent has flat hexagonal layers. That phase is assumed, and needn't be the stable one, nor switch in practice", "condition": "a bulk crystal strained across its polar axis, by +2% in both directions, with c relaxed, as in a film", "wall": "180° wall on (21-30), an IDB* with a kink every 2½ cells, whose step moves those kinks", "defect": "Si in place of Al, with a charge of +1", "site": "at (0.333, 0.667, 0) of the non-polar parent's cell", "method": "Plane-wave PAW DFT at 0 K, with no applied field and no zero-point energy, in our DFT code, whose builds are named with the runs below. The main method is r²SCAN+rVV10, on whose forces the structures were relaxed. The periodic cell has 216 sites and two walls, and is 28 Å long. Its vectors are held at the clean cell's, midway through a step. The defect repeats every 8.4 Å along the wall, one to 82 Å², and every energy is for that area. A uniform background balances its charge, with no correction. Its images make a charged sheet, whose field can attract a wall that is more polarisable than a domain. One wall was put at 8 places, 1.0 Å apart. At each, the defect began on its own site, wherever the switching had carried that, and its diffusion wasn't searched. Deep in a domain the defect lies 8.6 Å or more from either wall. Each time DFT relaxed it, the learned potential PET-MAD then relaxed 11 shaken copies, and DFT tried the lowest other forms that it found, and those from the wall's other places, if any. A wall's stated distance leaves out any slide or lean of under a fifth of a step. At its lowest place, the host's moves and any empty site count from a clean cell whose wall lies only about there, which can shift them by 0.1 Å or more. A climbing elastic band joins each place to the next. It began on the clean wall's path, and on another too where PET-MAD found a lower one from other orders of the moving rows. The values in r²SCAN, PBEsol, LDA and HSE06 are single points on the main method's structures, stretched to each one's own lattice, which tend to agree better than separate relaxations would. Our DFT code's energies are on a shifted 2×2×1 k-mesh, at a cutoff of 540 eV (510 in HSE06). Its search for lower electronic states was on for each of those points, which were closed shells, without spin.", "numerical_checks": "For 55 cases in AlN, GaN and ZnO, a cell of 1.5 or 2 times the area, with longer columns, changed 54 bindings by 0.012 eV on average (7% of their mean size, and 0.15 eV at most, though some under 0.04 eV rose by half or more), and one by 0.22 eV, or 46% (GaN's N vacancy with a charge of +3, which took another form in the wider cell). But the barrier through the defect, less the clean wall's, fell in 46 of the 47 that have one, on average by about 100% of its mean size, and in nine enough to change its sign. For three defects in PbTiO₃, at 2.25 times the area, those two changes were 27% and 87%. For six at HfO₂'s Pbca wall, at twice the area, they were 7% and 104%, and for a charged vacancy the second changed sign. At another of HfO₂'s (010) walls three bindings fell by 8 to 38%, most for a charged vacancy that had held the wall partway through a step. So barriers, and such bindings, hold only for the cell that is named. Other walls of fluorites, and the niobates, hadn't been compared so. In 16 cases VASP's bindings on the same structures differed by 4% on average. Three times as many shaken copies changed none of 15 defects in AlN, HfO₂ and PbTiO₃ by over 1 meV, but shakes can miss a lower form altogether. Only fluorites can have had such starts, and the method says if they did. ", "series": ["The 180° wall on (21-30), an IDB* with a kink every 2½ cells, whose step moves those kinks, in AlN, a bulk crystal strained across its polar axis, by +2% in both directions, with c relaxed, as in a film, with a defect at (0.333, 0.667, 0) of the non-polar parent's cell, in a supercell of 216 sites, changing the defect", "The 180° wall on (21-30), an IDB* with a kink every 2½ cells, whose step moves those kinks, in AlN, with Si in place of Al, with a charge of +1, at (0.333, 0.667, 0) of the non-polar parent's cell, changing the biaxial strain"], "lab_check": "No measured barrier or binding energy was found, nor any directly measured wall energy, so those are unchecked. The main method met five of six marks on walls' structure and gap, which were set beforehand. At GaN's (10-10) wall one domain's Ga layers lie 7.5 pm along c from the other's N layers, against a measured 8 ± 1 (7% less), and the wall expands by 4.7 pm, against 0 ± 4, which is the miss (1.7% of the planes' spacing; Labat et al., doi:10.1021/acsnano.5b03857). That plane is lower than (11-20), as is seen. The gap there is unchanged within 0.4%, where luminescence suggests a fall of 0.55% (arXiv:1607.04036). That met its mark only barely, so small changes of a gap shouldn't be trusted. In GaN with 31% Sc, the steps between facing columns are 2% larger for the metals, and 15% smaller for N, than those imaged in a film that its authors modelled at that share (arXiv:2312.08645).", "frame": "The wall lies in the xy plane, with the domain A above it and B below, and a step moves it upwards, so that B grows. From the non-polar parent, A's cations are shifted against its anions towards +x, and B's towards −x, and at a 90° wall both towards +z as well. A row is a line of atoms along x.", "meanings": "The binding energy is how far the lowest of the wall's places lies below the defect deep in the domain that it prefers. It's about zero or negative for a defect that repels the wall. The highest climb is the largest rise from any place to a later one as the wall passes, where steps beyond those calculated are taken to have the clean barrier.", "binding_energy_eV": {"r²SCAN+rVV10": 0.082, "r²SCAN": 0.082, "PBEsol": 0.079, "LDA": 0.08, "HSE06": 0.083}, "energy_deep_in_B_less_that_deep_in_A_eV": {"r²SCAN+rVV10": 0.0, "r²SCAN": 0.0, "PBEsol": 0.0, "LDA": -0.001, "HSE06": 0.0}, "clean_wall's_barrier_eV": {"r²SCAN+rVV10": 0.835, "r²SCAN": 0.843, "PBEsol": 0.752, "LDA": 0.779, "HSE06": 0.824}, "barrier_of_the_step_through_the_defect_upwards_and_downwards_eV": {"r²SCAN+rVV10": [1.414, 1.415], "r²SCAN": [1.427, 1.427], "PBEsol": [1.283, 1.284], "LDA": [1.313, 1.315], "HSE06": [1.423, 1.423]}, "highest_climb_to_pass_the_defect_upwards_and_downwards_eV": {"r²SCAN+rVV10": [1.44, 1.499], "r²SCAN": [1.449, 1.508], "PBEsol": [1.314, 1.369], "LDA": [1.35, 1.405], "HSE06": [1.447, 1.507]}, "agreement": "The methods agree on the sign of the defect's binding energy to the wall, and span 5% of the largest value. The methods agree on the sign of the barrier of the step through the defect, as the mean of its two directions, less the clean wall's, and span 11% of the largest value. The methods agree on the sign of the highest climb to pass the defect, in the harder direction, less the clean wall's barrier, and span 10% of the largest value.", "as_the_wall_passes": {"states": ["defect deep in A", "wall 3.5 Å below the defect", "top of band 1", "wall 2.4 Å below the defect", "top of band 2", "wall 1.4 Å below the defect", "top of band 3", "wall 0.3 Å below the defect", "top of band 4", "wall 0.7 Å above the defect", "top of band 5", "wall 1.7 Å above the defect", "top of band 6", "wall 2.8 Å above the defect", "top of band 7", "wall 3.8 Å above the defect", "defect deep in B"], "energies_eV": {"r²SCAN+rVV10": [0.0, 0.02, 0.831, -0.023, 0.782, 0.052, 0.863, 0.003, 1.417, 0.002, 0.733, -0.082, 0.762, -0.039, 0.814, 0.006, 0.0], "r²SCAN": [0.0, 0.02, 0.839, -0.023, 0.79, 0.049, 0.867, -0.001, 1.426, -0.001, 0.74, -0.082, 0.77, -0.039, 0.822, 0.006, 0.0], "PBEsol": [0.0, 0.016, 0.745, -0.024, 0.701, 0.054, 0.783, 0.007, 1.29, 0.006, 0.654, -0.079, 0.682, -0.038, 0.731, 0.005, 0.0], "LDA": [0.0, 0.016, 0.771, -0.025, 0.726, 0.059, 0.814, 0.012, 1.325, 0.011, 0.679, -0.08, 0.707, -0.038, 0.757, 0.005, -0.001], "HSE06": [0.0, 0.019, 0.82, -0.024, 0.772, 0.051, 0.851, 0.001, 1.424, 0.0, 0.721, -0.083, 0.751, -0.039, 0.803, 0.006, 0.0]}}, "in_r²SCAN+rVV10": {"clean_wall_energy_mJ_per_m2": 263, "single_domain": {"lattice_Å": {"a": 3.166, "c": 4.914}, "tensile_stress_GPa": {"a": 9.0, "c": 0.0}, "change_of_polarisation_as_the_wall_passes_by_Berry_phases_µC_per_cm2": 251.0}, "deep_in_A": {"Si in place of Al": {"distances_to_the_nearest_counter_ions_Å": [1.78, 1.79, 1.79, 1.79, 3.05], "Bader_charge": 3.14}, "furthest_move_of_a_host_atom": "N, by 0.13 Å"}, "deep_in_B": {"Si in place of Al": {"distances_to_the_nearest_counter_ions_Å": [1.78, 1.79, 1.79, 1.79, 3.05], "Bader_charge": 3.14}, "furthest_move_of_a_host_atom": "N, by 0.13 Å"}, "at_the_lowest_of_the_wall's_places": {"Si in place of Al": {"distances_to_the_nearest_counter_ions_Å": [1.78, 1.78, 1.78, 1.8, 3.06], "Bader_charge": 3.15}, "furthest_move_of_a_host_atom": "N, by 0.12 Å"}}, "from_the_last_filled_level_to_the_first_empty_one_on_the_k-mesh_deep_in_A_deep_in_B_and_at_the_lowest_place_eV": {"about": "The charged sheet bends the bands across this cell, which can narrow these by 1 eV or more, and in a squat cell its images can widen them. So they're neither the crystal's gap nor a lone defect's level.", "r²SCAN+rVV10": [4.88, 4.87, 4.78], "HSE06": [5.64, 5.63, 5.53], "with_the_walls_and_no_defect": {"r²SCAN+rVV10": 5.22, "HSE06": 5.98}}, "structure_in_r²SCAN+rVV10": {"about": "The atoms within 3.9 Å of the defect at the lowest of the wall's places, in Å from it.", "atoms": ["Si 0.000 0.000 0.000", "N -1.777 -0.001 -0.003", "N 0.540 1.668 0.299", "N 0.541 -1.123 1.269", "N 0.547 -0.570 -1.613", "Al -2.415 1.801 0.319", "Al -2.418 -1.219 1.373", "N 3.056 -0.003 -0.003", "Al -2.434 -0.611 -1.754", "Al 2.492 -0.599 -1.716", "Al 2.513 1.766 0.315", "Al 2.508 -1.196 1.349", "Al 0.030 -2.972 0.996", "Al 0.014 2.973 -1.054", "Al 0.014 0.614 -3.110", "Al 0.014 -2.416 -2.062", "Al 0.657 2.394 2.138", "Al 0.653 -0.569 3.173", "N -1.882 -2.974 1.009", "N -1.879 0.597 -3.100", "N -1.874 2.990 -1.038", "N -1.878 -2.397 -2.066", "N 0.113 1.203 3.484", "N 0.578 2.392 -2.761", "N 0.582 -3.620 -0.688"]}, "run_times": ["r²SCAN+rVV10 relaxation of the unit cell in our DFT code, with starts or steps proposed by the learned potential PET-MAD, and its Berry phases, 2 runs (4 atoms): 26 to 32 s each on 8 vCPUs (AMD EPYC).", "r²SCAN+rVV10 relaxations and elastic bands of a clean wall in our DFT code, with starts or steps proposed by the learned potential PET-MAD (108 atoms): 899 s on 8 vCPUs (AMD EPYC).", "r²SCAN+rVV10 single points in our DFT code, with a search for lower electronic states (108 atoms): 88 s on 8 vCPUs (AMD EPYC).", "r²SCAN+rVV10 relaxations and elastic bands of the clean wall in the defect's cell, in our DFT code, with starts or steps proposed by the learned potential PET-MAD (216 atoms): 2,197 s on 16 vCPUs (AMD EPYC).", "r²SCAN+rVV10 relaxations of the defect with the wall at one place, in our DFT code, with starts or steps proposed by the learned potential PET-MAD, 10 runs (216 atoms): 119 to 349 s each on 16 vCPUs (Intel Xeon, Intel Xeon Platinum 8259CL, Intel Xeon Platinum 8488C).", "r²SCAN+rVV10 relaxations in our DFT code, where the defect's forms at the wall's places differed, from each other's: 12 s on 16 vCPUs (Intel Xeon).", "r²SCAN+rVV10 elastic bands of one step of the wall, in our DFT code, with starts or steps proposed by the learned potential PET-MAD, 7 runs (216 atoms): 638 to 1,706 s each on 16 vCPUs (Intel Xeon, Intel Xeon 6975P-C, Intel Xeon Platinum 8488C).", "r²SCAN+rVV10 single points in our DFT code, with a search for lower electronic states, 2 runs (216 atoms): 529 to 1,660 s each on 16 vCPUs (Intel Xeon, Intel Xeon Platinum 8259CL).", "r²SCAN relaxation of the unit cell in our DFT code, with starts or steps proposed by the learned potential PET-MAD, and its Berry phases, 2 runs (4 atoms): 22 to 35 s each on 8 vCPUs (AMD EPYC).", "r²SCAN single points in our DFT code, with a search for lower electronic states, 2 runs (216 atoms): 759 to 768 s each on 16 vCPUs (AMD EPYC, AMD EPYC 9755).", "PBEsol relaxation of the unit cell in our DFT code, with starts or steps proposed by the learned potential PET-MAD, and its Berry phases, 2 runs (4 atoms): 20 to 24 s each on 8 vCPUs (AMD EPYC).", "PBEsol single points in our DFT code, with a search for lower electronic states, 2 runs (216 atoms): 374 to 476 s each on 16 vCPUs (Intel Xeon, Intel Xeon 6975P-C).", "LDA relaxation of the unit cell in our DFT code, with starts or steps proposed by the learned potential PET-MAD, and its Berry phases, 2 runs (4 atoms): 17 to 24 s each on 8 vCPUs (AMD EPYC).", "LDA single points in our DFT code, with a search for lower electronic states, 2 runs (216 atoms): 219 to 282 s each on 16 vCPUs (AMD EPYC 9R45, Intel Xeon).", "HSE06 relaxation of the unit cell in our DFT code, with starts or steps proposed by the learned potential PET-MAD, 2 runs (4 atoms): 19 to 27 s each on 8 vCPUs (AMD EPYC).", "HSE06 single points in our DFT code, with a search for lower electronic states, 2 runs (216 atoms): 6,564 to 11,821 s each on 16 vCPUs (Intel Xeon, Intel Xeon 6975P-C)."]}